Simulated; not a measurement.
{"formula": "Ca2ScSbO6", "space_group": "C2/m", "property": "electric field gradients and quadrupole couplings", "method": {"name": "r²SCAN", "program": "dft", "known_error": "In our tests on 74 crystals, 83 quadrupole couplings of various elements lay typically 10% from the measured ones, and within 25% four times in five, though small ones can be far off."}, "notes": ["The gradients are for atoms at rest. Vzz is the tensor's principal value of largest size. A coupling is the size of eQVzz/h, for the isotope's tabulated quadrupole moment Q (Stone, IAEA, INDC(NDS)-0833, 2021). A site's number counts its element's sites in the structure's order.", "Spin–orbit coupling is left out, which can move the gradients at and beside Sb. In our tests it moved some heavy elements' by next to nothing, and Bi's in Bi₂Se₃ by over half.", "The remaining notes are on the crystal's structure and ground state.", "The gap in r²SCAN is typically 20 to 30% too narrow, by our tests."], "caution": "The crystal's structure or ground state is in some doubt; see the notes after the results.", "structure": {"cell": {"a": 9.606, "b": 5.604, "c": 5.577, "beta": 125.1}, "sites": [["Ca", "4i", 0.2486, 0, 0.7295], ["Sc", "2a", 0, 0, 0], ["Sb", "2d", 0, 0.5, 0.5], ["O", "4i", 0.2584, 0, 0.1559], ["O", "8j", 0.0569, 0.2547, 0.315]], "relaxed_in": "r²SCAN", "starting_structure": "a calculated one from the Alexandria database"}, "values": {"sites": {"Ca": {"Vzz_1e21_V_per_m2": -2.74, "asymmetry": 0.47, "isotope": "43Ca", "quadrupole_coupling_size_MHz": 2.7, "highest_NQR_line_MHz": 0.565}, "Sc": {"Vzz_1e21_V_per_m2": -0.97, "asymmetry": 0.47, "isotope": "45Sc", "quadrupole_coupling_size_MHz": 5.16, "highest_NQR_line_MHz": 1.08}, "Sb": {"Vzz_1e21_V_per_m2": -1.03, "asymmetry": 0.55, "Vzz_axis": "along a", "isotope": "121Sb", "quadrupole_coupling_size_MHz": 13.5, "highest_NQR_line_MHz": 3.85}, "O1": {"Vzz_1e21_V_per_m2": 7.51, "asymmetry": 0.17, "isotope": "17O", "quadrupole_coupling_size_MHz": 4.65, "highest_NQR_line_MHz": 1.39}, "O2": {"Vzz_1e21_V_per_m2": 6.91, "asymmetry": 0.17, "isotope": "17O", "quadrupole_coupling_size_MHz": 4.28, "highest_NQR_line_MHz": 1.28}}}, "ground_state": {"method": "r²SCAN", "program": "dft", "energy_above_hull_meV_per_atom": 23, "magnetic_order": "none"}, "notes_on_the_results": {"notes": ["By Löwdin's projections, Sb's p orbital along the axis of Vzz holds 0.60 electrons, and the two across it 0.60 each on average. These counts move charge from anions to cations, so they compare only between sites with like neighbours, and to about 0.03 electron. In our tests an imbalance of under 0.2 electron followed the gradient poorly.", "The remaining notes are on the crystal's structure and ground state.", "The crystal lies 23 meV per atom above another structure of this formula, one from the Materials Project in space group P2_1/c."]}, "run_times": {"this_property": ["r²SCAN single point with electric field gradients (10 atoms, 300 k-points): 14 s on 4 vCPUs (AMD EPYC).", "r²SCAN single point (10 atoms, 300 k-points): 18 s on 4 vCPUs (AMD EPYC).", "Together these used 2.1 vCPU-minutes."]}}